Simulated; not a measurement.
{"formula": "Mg2SiS4", "space_group": "Pnma", "property": "phonon spectrum", "method": {"name": "harmonic phonons by finite displacements in r²SCAN", "program": "The DFT code for the forces and phonopy 4.13 for the interpolation, with our own scripts for the force constants and sums", "known_error": "In our tests of r²SCAN on insulators without moments, the highest optical frequency at Γ, without any longitudinal shift, was typically 1.3% from the measured one (91 crystals) and the entropy at 298 K 1.2% (62), with nine in ten within about 6 and 4%, but one soft polar mode was 30% too low."}, "notes": ["The force constants are from frozen waves at 8 distinct wavevectors, on a superlattice that is at least 11 Å across.", "The LO–TO splitting is from Born charges and ε∞ found by perturbation theory with r²SCAN.", "The optical frequencies at Γ are without the shift of the longitudinal modes.", "The sums over the modes are given whether or not the crystal survives to each temperature, and leave out anharmonicity and thermal expansion.", "An instability between the calculated wavevectors could be missed, as could a weak one to a uniform strain.", "The Debye temperature is that of a Debye spectrum with the same mean frequency, and can lie far from the usual one, which rests on the sound waves.", "The dispersion's lines are in the reciprocal axes of the conventional cell, and run from Γ up to the wave that doubles the primitive cell. A point with * is interpolated, which is least sure for the lowest branches, and can make a real mode imaginary. At ζ = 0 the longitudinal modes have their shift for that direction.", "Wavevectors q are in the reciprocal axes of the conventional cell.", "The remaining notes are on the crystal's structure and ground state.", "The gap in r²SCAN is typically 20 to 30% too narrow, by our tests."], "structure": {"cell": {"a": 12.722, "b": 7.434, "c": 5.926}, "sites": [["Mg", "4a", 0, 0, 0], ["Mg", "4c", 0.2312, 0.25, 0.4927], ["Si", "4c", 0.4105, 0.25, 0.9059], ["S", "4c", 0.065, 0.25, 0.739], ["S", "4c", 0.4078, 0.25, 0.2611], ["S", "8d", 0.1661, 0.5242, 0.2533]], "relaxed_in": "r²SCAN", "starting_structure": "a calculated one from the Materials Project"}, "values": {"has_imaginary_modes": false, "highest_frequency_cm-1": 594, "optical_frequencies_at_gamma_cm-1": [70, 82, 94, 103, 106, 109, 126, 129, 133, 135, 136, 138, 142, 146, 147, 160, 163, 170, 171, 172, 176, 177, 178, 182, 185, 188, 190, 198, 200, 208, 209, 213, 219, 220, 230, 236, 238, 240, 243, 248, 251, 259, 261, 263, 265, 266, 266, 270, 272, 274, 278, 279, 284, 285, 292, 297, 305, 305, 312, 318, 327, 334, 335, 340, 346, 404, 404, 407, 407, 492, 492, 493, 499, 512, 519, 520, 544, 548, 551, 555, 565], "highest_longitudinal_frequency_at_gamma_cm-1": 594, "frequencies_at_zone_boundary_cm-1": {"q = (1/2, 0, 0)": [44, 44, 46, 46, 78, 78, 104, 104, 117, 117, 129, 129, 137, 137, 140, 140, 159, 159, 159, 159, 161, 161, 164, 164, 184, 184, 189, 189, 192, 192, 194, 194, 212, 212, 212, 212, 226, 226, 242, 242, 248, 248, 251, 251, 251, 251, 266, 266, 271, 271, 272, 272, 276, 276, 283, 283, 291, 291, 305, 305, 315, 315, 333, 333, 334, 334, 343, 343, 405, 405, 406, 406, 492, 492, 496, 496, 515, 515, 545, 545, 554, 554, 559, 559], "q = (0, 1/2, 0)": [76, 76, 80, 80, 92, 92, 102, 102, 116, 116, 122, 122, 137, 137, 152, 152, 153, 153, 159, 159, 170, 170, 181, 181, 182, 182, 187, 187, 198, 198, 208, 208, 216, 216, 218, 218, 226, 226, 229, 229, 240, 240, 246, 246, 250, 250, 257, 257, 264, 264, 266, 266, 277, 277, 280, 280, 283, 283, 292, 292, 324, 324, 333, 333, 337, 337, 340, 340, 404, 404, 407, 407, 494, 494, 498, 498, 531, 531, 537, 537, 548, 548, 552, 552], "q = (1/2, 1/2, 0)": [78, 78, 78, 78, 90, 90, 90, 90, 129, 129, 129, 129, 141, 141, 141, 141, 153, 153, 153, 153, 174, 174, 174, 174, 187, 187, 187, 187, 202, 202, 202, 202, 217, 217, 217, 217, 231, 231, 231, 231, 243, 243, 243, 243, 254, 254, 254, 254, 264, 264, 264, 264, 281, 281, 281, 281, 284, 284, 284, 284, 327, 327, 327, 327, 340, 340, 340, 340, 406, 406, 406, 406, 495, 495, 495, 495, 535, 535, 535, 535, 550, 550, 550, 550], "q = (1/2, 0, 1/2)": [88, 88, 102, 102, 104, 104, 108, 108, 114, 114, 116, 116, 116, 116, 154, 154, 155, 155, 161, 161, 163, 163, 169, 169, 178, 178, 185, 185, 206, 206, 208, 208, 211, 211, 218, 218, 220, 220, 229, 229, 231, 231, 248, 248, 253, 253, 255, 255, 259, 259, 276, 276, 282, 282, 287, 287, 290, 290, 300, 300, 304, 304, 314, 314, 316, 316, 354, 354, 413, 413, 414, 414, 501, 501, 507, 507, 512, 512, 524, 524, 566, 566, 584, 584], "q = (0, 0, 1/2)": [88, 88, 97, 97, 97, 97, 110, 110, 115, 115, 118, 118, 124, 124, 147, 147, 147, 147, 164, 164, 167, 167, 175, 175, 176, 176, 195, 195, 199, 199, 206, 206, 209, 209, 216, 216, 222, 222, 231, 231, 239, 239, 240, 240, 243, 243, 264, 264, 271, 271, 272, 272, 276, 276, 283, 283, 296, 296, 300, 300, 304, 304, 308, 308, 317, 317, 357, 357, 413, 413, 415, 415, 501, 501, 505, 505, 512, 512, 525, 525, 565, 565, 586, 586], "q = (1/2, 1/2, 1/2)": [101, 101, 101, 101, 116, 116, 116, 116, 124, 124, 124, 124, 136, 136, 136, 136, 151, 151, 151, 151, 158, 158, 158, 158, 191, 191, 191, 191, 206, 206, 206, 206, 218, 218, 218, 218, 227, 227, 227, 227, 241, 241, 241, 241, 254, 254, 254, 254, 274, 274, 274, 274, 278, 278, 278, 278, 286, 286, 286, 286, 315, 315, 315, 315, 324, 324, 324, 324, 413, 413, 413, 413, 510, 510, 510, 510, 517, 517, 517, 517, 568, 568, 568, 568], "q = (0, 1/2, 1/2)": [105, 105, 110, 110, 113, 113, 115, 115, 122, 122, 123, 123, 128, 128, 143, 143, 144, 144, 155, 155, 155, 155, 167, 167, 182, 182, 194, 194, 202, 202, 212, 212, 215, 215, 221, 221, 226, 226, 229, 229, 240, 240, 244, 244, 254, 254, 254, 254, 270, 270, 273, 273, 280, 280, 280, 280, 282, 282, 289, 289, 312, 312, 317, 317, 323, 323, 326, 326, 412, 412, 414, 414, 504, 504, 513, 513, 515, 515, 520, 520, 566, 566, 571, 571]}, "dispersion_cm-1": {"(ζ, 0, 0)": {"ζ = 0": [0, 0, 0, 70, 83, 94, 103, 106, 109, 126, 129, 133, 135, 136, 138, 142, 146, 147, 160, 163, 170, 172, 174, 176, 177, 178, 182, 185, 188, 190, 198, 200, 208, 209, 213, 219, 220, 230, 236, 238, 240, 246, 248, 251, 261, 263, 265, 266, 266, 266, 270, 274, 278, 279, 284, 285, 288, 297, 305, 305, 312, 318, 318, 334, 335, 340, 344, 346, 404, 404, 407, 407, 492, 493, 493, 499, 512, 519, 544, 548, 551, 554, 555, 565], "ζ = 1/4*": [23, 23, 40, 62, 68, 99, 108, 109, 109, 117, 128, 130, 134, 136, 138, 147, 151, 152, 161, 161, 164, 167, 169, 170, 181, 182, 183, 189, 190, 195, 197, 201, 202, 205, 216, 218, 224, 232, 234, 241, 242, 246, 247, 250, 258, 259, 266, 266, 267, 270, 270, 273, 278, 280, 281, 284, 289, 294, 305, 305, 313, 317, 324, 334, 334, 341, 342, 344, 404, 405, 406, 407, 492, 492, 494, 498, 513, 518, 544, 547, 553, 554, 555, 563], "ζ = 1/2": [44, 44, 46, 46, 78, 78, 104, 104, 117, 117, 129, 129, 137, 137, 140, 140, 159, 159, 159, 159, 161, 161, 164, 164, 184, 184, 189, 189, 192, 192, 194, 194, 212, 212, 212, 212, 226, 226, 242, 242, 248, 248, 251, 251, 251, 251, 266, 266, 271, 271, 272, 272, 276, 276, 283, 283, 291, 291, 305, 305, 315, 315, 333, 333, 334, 334, 343, 343, 405, 405, 406, 406, 492, 492, 496, 496, 515, 515, 545, 545, 554, 554, 559, 559]}, "(0, ζ, 0)": {"ζ = 0": [0, 0, 0, 70, 82, 94, 103, 106, 111, 126, 129, 133, 135, 136, 138, 142, 146, 156, 160, 163, 170, 171, 172, 176, 177, 178, 182, 185, 188, 190, 198, 200, 208, 209, 213, 219, 220, 230, 236, 240, 243, 243, 248, 251, 259, 261, 263, 265, 266, 266, 270, 272, 278, 279, 284, 285, 289, 292, 297, 305, 312, 318, 327, 334, 335, 340, 342, 346, 404, 404, 407, 407, 493, 493, 499, 512, 519, 520, 538, 544, 548, 551, 555, 565], "ζ = 1/4*": [40, 40, 68, 80, 88, 94, 104, 104, 111, 118, 127, 129, 138, 140, 142, 146, 150, 156, 156, 156, 166, 175, 176, 178, 179, 186, 188, 190, 191, 192, 202, 203, 205, 210, 217, 219, 225, 227, 230, 236, 244, 244, 250, 251, 254, 255, 258, 260, 265, 270, 270, 272, 272, 277, 278, 284, 289, 289, 292, 294, 319, 326, 331, 332, 334, 339, 341, 343, 404, 404, 407, 407, 494, 494, 495, 506, 525, 527, 536, 545, 546, 550, 551, 560], "ζ = 1/2": [76, 76, 80, 80, 92, 92, 102, 102, 116, 116, 122, 122, 137, 137, 152, 152, 153, 153, 159, 159, 170, 170, 181, 181, 182, 182, 187, 187, 198, 198, 208, 208, 216, 216, 218, 218, 226, 226, 229, 229, 240, 240, 246, 246, 250, 250, 257, 257, 264, 264, 266, 266, 277, 277, 280, 280, 283, 283, 292, 292, 324, 324, 333, 333, 337, 337, 340, 340, 404, 404, 407, 407, 494, 494, 498, 498, 531, 531, 537, 537, 548, 548, 552, 552]}, "(0, 0, ζ)": {"ζ = 0": [0, 0, 0, 70, 82, 94, 103, 106, 109, 126, 129, 133, 135, 136, 138, 142, 146, 147, 160, 163, 170, 171, 172, 176, 177, 178, 182, 185, 188, 190, 198, 200, 208, 209, 213, 219, 220, 230, 236, 238, 241, 243, 248, 259, 261, 263, 265, 266, 266, 270, 272, 274, 278, 279, 283, 284, 285, 292, 305, 305, 306, 312, 320, 327, 334, 335, 346, 364, 404, 404, 407, 415, 492, 493, 493, 499, 512, 519, 520, 544, 551, 553, 565, 594], "ζ = 1/4*": [51, 51, 80, 96, 102, 102, 104, 104, 108, 120, 122, 127, 135, 136, 139, 142, 146, 155, 157, 160, 160, 166, 169, 173, 177, 181, 183, 190, 193, 197, 199, 202, 202, 206, 216, 218, 225, 226, 235, 236, 238, 247, 249, 253, 256, 259, 259, 260, 265, 271, 275, 277, 279, 282, 282, 284, 292, 295, 295, 297, 305, 305, 307, 316, 332, 334, 341, 364, 408, 409, 413, 415, 494, 498, 501, 503, 508, 518, 520, 539, 558, 558, 576, 592], "ζ = 1/2": [88, 88, 97, 97, 97, 97, 110, 110, 115, 115, 118, 118, 124, 124, 147, 147, 147, 147, 164, 164, 167, 167, 175, 175, 176, 176, 195, 195, 199, 199, 206, 206, 209, 209, 216, 216, 222, 222, 231, 231, 239, 239, 240, 240, 243, 243, 264, 264, 271, 271, 272, 272, 276, 276, 283, 283, 296, 296, 300, 300, 304, 304, 308, 308, 317, 317, 357, 357, 413, 413, 415, 415, 501, 501, 505, 505, 512, 512, 525, 525, 565, 565, 586, 586]}}, "density_of_states": {"bin_width_cm-1": 40, "percent_of_modes": [0, 2, 9, 12, 12, 12, 16, 11, 6, 0, 5, 0, 6, 5, 3]}, "mean_frequency_cm-1": 266, "mean_frequency_by_element_cm-1": {"Mg": 223, "Si": 396, "S": 255}, "debye_temperature_of_the_mean_frequency_K": 510, "widest_gap_cm-1": 76, "branch_groups": [{"branches": 68, "range_cm-1": [0, 364], "kinetic_energy_percent": {"S": 59, "Mg": 35}}, {"branches": 4, "range_cm-1": [404, 416], "kinetic_energy_percent": {"S": 96}}, {"branches": 12, "range_cm-1": [492, 594], "kinetic_energy_percent": {"Si": 62, "S": 36}}], "zero_point_energy_meV_per_atom": 49.5, "vibrational_free_energy_meV_per_atom": {"50 K": 49, "100 K": 48, "200 K": 36, "298 K": 16, "600 K": -87, "1000 K": -280}, "vibrational_entropy_J_per_K_mol_atoms": {"50 K": 1.3, "100 K": 5.8, "200 K": 15.9, "298 K": 23.9, "600 K": 39.9, "1000 K": 52.3}, "isochoric_heat_capacity_J_per_K_mol_atoms": {"50 K": 3.4, "100 K": 10.4, "200 K": 18.3, "298 K": 21.4, "600 K": 23.9, "1000 K": 24.6}, "isochoric_specific_heat_at_298_K_J_per_g_K": 0.73, "mean_on_site_force_constant_N_per_m": {"Mg": 81, "Si": 312, "S": 151}, "rms_displacement_along_one_axis_at_298_K_Å": {"Mg": 0.105, "Si": 0.083, "S": 0.091}, "rms_displacement_along_one_axis_at_0_K_Å": {"Mg": 0.061, "Si": 0.048, "S": 0.052}, "rms_displacement_by_axis_at_298_K_Å": {"Mg": {"a": 0.106, "b": 0.107, "c": 0.103}, "Si": {"a": 0.086, "b": 0.087, "c": 0.074}, "S": {"a": 0.094, "b": 0.094, "c": 0.085}}}, "ground_state": {"method": "r²SCAN", "program": "dft", "energy_above_hull_meV_per_atom": 0, "magnetic_order": "none"}, "notes_on_the_results": {"notes": ["The zone's boundary is listed only where a wave doubles the cell. The softest mode there has 63% of its kinetic energy on S, 24% on Mg and 13% on Si, and moves the atoms mostly along b."]}, "run_times": {"this_property": ["r²SCAN single point (28 atoms, 32 k-points): 35 s on 4 vCPUs (AMD EPYC).", "r²SCAN single point, 114 runs: from 14 s (28 atoms, 32 k-points) to 56 s (56 atoms, 16 k-points) on 16 vCPUs, summing to 47 min.", "r²SCAN DFPT permittivity and Born charges with their ground state (28 atoms, 16 k-points, further k-points of its own for the field's response): 49 s on 16 vCPUs (AMD EPYC).", "phonopy, phonon spectrum and thermal properties from given force constants (28 atoms): 6 s on 4 vCPUs (AMD EPYC).", "phonopy, phonon density of states from given force constants (28 atoms): 3 s on 4 vCPUs (AMD EPYC).", "phonopy, phonon dispersion from given force constants (28 atoms): 2 s on 4 vCPUs (AMD EPYC).", "Together these used 13 vCPU-hours."]}}